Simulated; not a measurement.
{"material": "amorphous SiO₂/largely crystalline HfO₂ with an oxide layer of 50% Ba and 50% In, at 3.6×10¹⁴ cations/cm²", "family": "thinner and thicker dipole layers between amorphous silica and largely crystalline hafnia", "design": {"dopant": "Ba", "codopant": "In", "share": 50, "cations": 4}, "added_cations_1e14_per_cm2": {"Ba": 1.81, "In": 1.81}, "method": "Learned potentials made this structure. NEP89 quenched the two films, and PET-MAD relaxed them, and then, with every mass set to 25 u, melted the middle of the stack at 5000 K, held it at 3200 K for 4.5 ps, cooled it to 1400 K in 9 ps and then to 100 K, and relaxed it. r²SCAN at 500 eV (PAW, Γ point, dipole correction) then relaxed it for up to 12 steps, towards 0.12 eV/Å. Atoms tagged 0 stayed where the potentials put them, and those tagged 2 moved as one body. The undoped stacks' and crystalline oxides' values were calculated beforehand in the DFT code, with the same PAW files. A threshold shift is the vacuum step of a blank, which is the same stack with a layer of HfO₂, less this stack's. The blank's layer has as many cations as this one. What HSE06 adds to the blank is taken from a blank with eight. No cell was tested for whether bonds still join the silica to the hafnia.", "check_against_measurements": "At this dose the method failed its check. With La, Al and Y, mean shifts from the blank were 0.165 V off, where predicting no shift gives 0.166, though the three came out in the measured order. From the stack with no layer, which wasn't the check's zero, they were 0.05 V off. The measured values were interpolated or scaled from other doses, and the other elements and quantities are unchecked at this one. No measured shift was compared for Ba. No measured shift was compared for In.", "limits": "There is no silicon channel, gate metal or fixed charge, and the layer was put at the interface by hand. The potentials have no explicit long-range electrostatics. PET-MAD's energies favour large dipoles more than r²SCAN's do, so it probably exaggerates differences between layers. The slab's free faces can set its gap. The melt's height is fixed by an assumed volume for each oxide, which the added thickness mostly repeats.", "note": "This is one small glass. Its step scatters from glass to glass by 0.6 to 1.2 V, depending on the layer, so only the mean of many is a prediction. A state's shares are as the DFT code divides it among the atoms, and another division would give other shares.", "zero_of_the_shifts": "The blank only adds HfO₂ to HfO₂, which should shift nothing, yet its vacuum step lies 0.21 ± 0.05 V from that of the stack with no layer, for an unknown cause. So the zero of these shifts is unsure by about that much, and those from the blank were mostly more negative than the measured ones.", "threshold_shift_of_all_cells_V": {"mean": -0.468, "standard_error": 0.082, "cells": 128, "mean_from_the_stack_with_no_layer": -0.255}, "r2SCAN": {"vacuum_step_hafnia_less_silica_eV": -0.255, "slab_gap_eV": 3.709, "highest_filled_state_shares": {"O": 0.95, "Si": 0.0, "Hf": 0.04, "In": 0.01, "Ba": 0.0}, "lowest_empty_state_shares": {"O": 0.58, "Si": 0.05, "Hf": 0.14, "In": 0.2, "Ba": 0.03}, "threshold_shift_V": -1.142, "largest_force_left_eV_per_angstrom": 0.069, "dopants": {"Ba": {"effective_coordination_number": 5.93, "oxygen_bond_angstrom": 2.714, "share_of_its_oxygens_on_Si": 0.5, "share_of_its_oxygens_on_Hf": 0.58}, "In": {"effective_coordination_number": 5.36, "oxygen_bond_angstrom": 2.187, "share_of_its_oxygens_on_Si": 0.27, "share_of_its_oxygens_on_Hf": 0.73}}, "Si_O_Si_bridges": 44, "oxygens_on_one_Si": 7, "O_O_bonds": 0}, "structure_from_the_learned_potentials": {"cell_angstrom": [10.5, 10.5, 28.0], "elements": "O Si Si Si O O O Si O O O Si Si O Si O Si Si Si O Si O O Si O O O Si Si O O O O O Si O O Si O O Si O O O O Si O O Si O O O O Si O Si O O O Si Si O O Si O O O O O O O O O O O O O O O Hf O O O Hf O O O Hf O O Hf O Hf O O O O Hf O O O Hf O O Hf O O Hf Hf Hf O O O Hf O Hf O O O O O Hf Hf Hf Hf O O O Hf Hf O O Hf O O O Hf Hf Hf O Hf O O O In In O Ba O Ba O O O", "tags": "001111000001101110010001101001100011101001111100110101001111100011011110122121111112121212212111211222211221211221212212121221111222122211212221111111111", "positions_angstrom": [[3.377, 3.662, 5.938], [4.443, 4.417, 6.921], [6.895, 6.307, 9.141], [4.003, 1.9, 11.754], [5.734, 8.281, 12.342], [1.559, 6.131, 12.03], [4.053, 10.207, 8.386], [3.452, 9.07, 7.383], [10.32, 10.194, 5.751], [0.429, 7.787, 7.034], [9.6, 4.135, 7.249], [4.11, 8.184, 12.564], [5.013, 10.452, 9.648], [0.727, 4.237, 5.294], [4.826, 5.25, 13.759], [4.138, 0.546, 10.864], [1.369, 7.708, 11.481], [1.226, 7.245, 8.383], [0.24, 4.218, 8.368], [3.504, 4.356, 13.252], [5.361, 7.169, 6.866], [0.87, 9.965, 8.206], [9.397, 2.346, 5.26], [6.702, 8.536, 11.047], [0.688, 1.259, 10.11], [4.699, 8.564, 6.479], [8.26, 2.052, 10.912], [9.644, 3.925, 5.662], [10.428, 0.563, 8.881], [2.937, 8.286, 11.445], [9.003, 10.499, 9.399], [4.219, 6.012, 6.799], [7.773, 5.666, 7.893], [6.551, 6.678, 5.874], [0.983, 1.798, 11.616], [4.908, 2.994, 10.926], [9.938, 3.859, 9.724], [0.819, 9.331, 6.706], [6.706, 3.968, 16.778], [2.749, 7.837, 8.221], [1.814, 3.294, 6.14], [7.478, 7.265, 10.354], [0.759, 0.677, 12.73], [4.408, 1.599, 13.281], [6.205, 4.693, 13.146], [2.97, 5.394, 12.094], [6.019, 4.172, 6.529], [0.948, 5.666, 8.479], [7.804, 0.614, 10.287], [6.4, 0.826, 9.467], [9.992, 1.498, 7.628], [0.496, 8.432, 12.623], [1.41, 1.772, 5.73], [4.69, 4.256, 9.934], [2.364, 9.515, 6.255], [7.235, 5.285, 6.384], [4.113, 6.497, 12.772], [2.465, 2.408, 11.627], [0.822, 7.725, 9.944], [9.218, 3.396, 11.112], [7.85, 5.256, 13.268], [4.112, 3.984, 8.446], [5.928, 7.349, 8.394], [10.37, 1.303, 6.046], [6.077, 5.086, 9.844], [10.464, 2.972, 12.042], [1.483, 3.366, 7.738], [7.577, 9.888, 11.385], [5.532, 9.002, 10.051], [8.411, 4.542, 11.873], [3.491, 5.126, 10.615], [8.346, 4.826, 5.267], [0.062, 1.362, 17.052], [3.471, 5.264, 20.922], [10.47, 0.013, 20.919], [8.772, 1.31, 19.003], [6.969, 7.791, 20.732], [5.194, 3.873, 18.801], [3.414, 4.09, 16.975], [3.486, 7.981, 18.573], [5.224, 6.537, 19.012], [1.759, 1.328, 19.034], [3.525, 9.415, 17.076], [10.47, 3.79, 22.308], [1.746, 9.043, 18.834], [8.719, 2.496, 22.679], [3.47, 1.338, 16.993], [1.72, 1.127, 21.202], [5.542, 0.08, 15.452], [5.219, 7.749, 22.688], [3.471, 3.789, 22.305], [7.06, 1.406, 17.058], [5.222, 1.126, 21.202], [0.177, 4.016, 16.875], [1.695, 6.533, 19.09], [7.318, 9.35, 17.413], [3.469, 2.538, 20.718], [8.824, 0.263, 17.113], [5.219, 1.37, 19.028], [1.724, 4.936, 22.739], [3.47, 0.011, 20.916], [8.72, 6.382, 21.219], [1.719, 2.496, 22.673], [8.702, 3.904, 18.549], [1.728, 5.244, 17.444], [8.72, 10.193, 22.736], [10.471, 5.266, 20.926], [6.903, 7.761, 18.614], [10.469, 9.046, 22.314], [1.706, 0.022, 17.453], [3.374, 6.594, 17.153], [5.22, 2.495, 22.674], [10.463, 2.542, 20.721], [0.19, 9.876, 14.014], [5.221, 4.935, 22.738], [0.057, 7.756, 18.584], [10.461, 7.793, 20.733], [8.717, 7.75, 22.694], [3.769, 8.884, 13.912], [6.969, 2.539, 20.719], [6.981, 6.544, 17.013], [8.72, 1.129, 21.204], [6.972, 2.825, 18.526], [5.222, 6.378, 21.216], [6.972, 3.788, 22.307], [10.23, 9.357, 17.428], [5.252, 9.042, 18.843], [1.624, 10.294, 15.282], [5.295, 0.048, 17.473], [3.47, 9.044, 22.311], [6.972, 5.264, 20.924], [1.721, 10.192, 22.733], [10.457, 2.771, 18.524], [5.219, 10.191, 22.734], [1.717, 7.75, 22.686], [8.722, 4.937, 22.74], [5.147, 5.286, 17.261], [3.474, 2.726, 18.536], [6.97, 9.044, 22.314], [1.727, 3.852, 18.904], [1.72, 6.379, 21.216], [6.971, 0.011, 20.919], [3.468, 7.789, 20.731], [8.731, 7.009, 19.112], [8.748, 5.069, 16.662], [3.624, 0.257, 14.79], [9.017, 10.359, 15.001], [6.794, 2.27, 14.608], [7.92, 6.822, 13.296], [6.75, 8.264, 14.927], [8.432, 4.516, 14.591], [0.037, 6.513, 17.021], [5.01, 5.78, 15.205]]}, "structure_after_r2SCAN": {"cell_angstrom": [10.5, 10.5, 28.0], "elements": "O Si Si Si O O O Si O O O Si Si O Si O Si Si Si O Si O O Si O O O Si Si O O O O O Si O O Si O O Si O O O O Si O O Si O O O O Si O Si O O O Si Si O O Si O O O O O O O O O O O O O O O Hf O O O Hf O O O Hf O O Hf O Hf O O O O Hf O O O Hf O O Hf O O Hf Hf Hf O O O Hf O Hf O O O O O Hf Hf Hf Hf O O O Hf Hf O O Hf O O O Hf Hf Hf O Hf O O O In In O Ba O Ba O O O", "tags": "001111000001101110010001101001100011101001111100110101001111100011011110122121111112121212212111211222211221211221212212121221111222122211212221111111111", "positions_angstrom": [[3.377, 3.662, 5.938], [4.443, 4.417, 6.921], [6.903, 6.31, 9.137], [4.059, 1.896, 11.733], [5.775, 8.27, 12.341], [1.604, 6.079, 12.029], [4.053, 10.207, 8.386], [3.452, 9.07, 7.383], [10.32, 10.194, 5.751], [0.429, 7.787, 7.034], [9.6, 4.135, 7.249], [4.15, 8.151, 12.53], [5.028, 10.43, 9.642], [0.727, 4.237, 5.294], [4.943, 5.199, 13.695], [4.166, 0.529, 10.859], [1.424, 7.647, 11.455], [1.226, 7.245, 8.383], [0.24, 4.218, 8.368], [3.579, 4.333, 13.249], [5.361, 7.169, 6.866], [0.87, 9.965, 8.206], [9.397, 2.346, 5.26], [6.728, 8.518, 11.043], [0.709, 1.242, 10.1], [4.699, 8.564, 6.479], [8.287, 2.002, 10.893], [9.644, 3.925, 5.662], [10.428, 0.563, 8.881], [2.996, 8.194, 11.38], [9.01, 10.466, 9.368], [4.219, 6.012, 6.799], [7.773, 5.666, 7.893], [6.551, 6.678, 5.874], [1.055, 1.763, 11.604], [4.961, 2.969, 10.879], [9.988, 3.789, 9.711], [0.819, 9.331, 6.706], [6.932, 3.813, 16.658], [2.749, 7.837, 8.221], [1.814, 3.294, 6.14], [7.512, 7.274, 10.318], [0.926, 0.609, 12.688], [4.51, 1.605, 13.243], [6.288, 4.624, 13.033], [3.028, 5.372, 12.102], [6.019, 4.172, 6.529], [0.948, 5.666, 8.479], [7.814, 0.581, 10.258], [6.417, 0.792, 9.433], [9.992, 1.498, 7.628], [0.558, 8.374, 12.59], [1.41, 1.772, 5.73], [4.716, 4.247, 9.925], [2.364, 9.515, 6.255], [7.235, 5.285, 6.384], [4.19, 6.466, 12.753], [2.52, 2.416, 11.588], [0.83, 7.706, 9.938], [9.266, 3.325, 11.085], [7.92, 5.209, 13.154], [4.112, 3.984, 8.446], [5.928, 7.349, 8.394], [10.37, 1.303, 6.046], [6.088, 5.094, 9.832], [10.485, 2.888, 12.044], [1.483, 3.366, 7.738], [7.594, 9.878, 11.371], [5.549, 8.983, 10.051], [8.464, 4.506, 11.762], [3.524, 5.104, 10.615], [8.346, 4.826, 5.267], [0.282, 1.235, 16.95], [3.725, 5.084, 20.789], [10.723, -0.167, 20.786], [8.999, 1.159, 18.884], [7.223, 7.612, 20.598], [5.424, 3.713, 18.684], [3.665, 3.934, 16.833], [3.722, 7.823, 18.458], [5.484, 6.372, 18.88], [2.022, 1.168, 18.908], [3.749, 9.282, 16.995], [10.724, 3.61, 22.174], [1.974, 8.866, 18.728], [8.972, 2.317, 22.546], [3.708, 1.207, 16.832], [1.974, 0.947, 21.068], [5.752, -0.076, 15.312], [5.473, 7.569, 22.554], [3.725, 3.609, 22.171], [7.284, 1.255, 16.937], [5.476, 0.946, 21.068], [0.371, 3.891, 16.749], [1.925, 6.353, 18.947], [7.564, 9.204, 17.324], [3.722, 2.358, 20.585], [9.05, 0.131, 17.023], [5.45, 1.198, 18.89], [1.978, 4.757, 22.605], [3.724, -0.169, 20.782], [8.974, 6.202, 21.085], [1.973, 2.316, 22.539], [8.921, 3.752, 18.422], [1.969, 5.091, 17.291], [8.974, 10.013, 22.602], [10.725, 5.086, 20.793], [7.155, 7.594, 18.499], [10.723, 8.866, 22.181], [1.913, -0.148, 17.369], [3.611, 6.443, 17.041], [5.474, 2.315, 22.54], [10.716, 2.362, 20.587], [0.373, 9.808, 13.985], [5.474, 4.756, 22.604], [0.301, 7.586, 18.453], [10.715, 7.613, 20.599], [8.971, 7.57, 22.56], [3.727, 8.884, 13.831], [7.223, 2.36, 20.586], [7.23, 6.394, 16.883], [8.973, 0.95, 21.071], [7.199, 2.665, 18.412], [5.476, 6.198, 21.082], [7.225, 3.609, 22.173], [10.455, 9.22, 17.336], [5.5, 8.868, 18.709], [1.8, 10.227, 15.231], [5.557, -0.126, 17.358], [3.724, 8.865, 22.177], [7.226, 5.085, 20.79], [1.975, 10.012, 22.599], [10.682, 2.637, 18.405], [5.473, 10.012, 22.6], [1.971, 7.57, 22.552], [8.976, 4.758, 22.606], [5.381, 5.132, 17.155], [3.709, 2.565, 18.4], [7.224, 8.864, 22.18], [1.965, 3.69, 18.739], [1.974, 6.199, 21.082], [7.225, -0.168, 20.786], [3.722, 7.61, 20.597], [8.982, 6.82, 18.967], [8.97, 4.956, 16.543], [3.807, 0.238, 14.758], [9.186, 10.277, 14.909], [7.024, 2.153, 14.518], [7.975, 6.774, 13.107], [6.974, 8.151, 14.858], [8.553, 4.492, 14.458], [0.303, 6.402, 16.845], [5.223, 5.723, 15.124]]}, "run_times": ["melt and quench of 2 cells with the learned potential PET-MAD, 64 runs (153 atoms): 2,117 to 4,718 s each on 4 vCPUs (AMD EPYC, Intel Xeon).", "r²SCAN relaxation, 128 runs (153 atoms): 93 to 873 s each on 16 vCPUs (AMD EPYC, Intel Xeon).", "HSE06 single point, 4 runs (153 atoms): 339 to 853 s each on 16 vCPUs (AMD EPYC, Intel Xeon)."]}